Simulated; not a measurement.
{"formula": "ErAgPb", "space_group": "P-62m", "property": "electric field gradients and quadrupole couplings", "method": {"name": "r²SCAN", "program": "our DFT code", "known_error": "In our tests on 74 crystals, 83 quadrupole couplings of various elements lay typically 10% from the measured ones, and within 25% four times in five, though small ones can be far off."}, "notes": ["The gradients are for atoms at rest. Vzz is the tensor's principal value of largest size. A site's number counts its element's sites in the structure's order.", "Spin–orbit coupling is left out, which can move the gradients at and beside Pb. In our tests it moved some heavy elements' by next to nothing, and Bi's in Bi₂Se₃ by over half.", "We haven't compared a gradient at Pb1 and Pb2 with measurement, so the known error doesn't cover it.", "In our tests on five metals of lanthanides with 4f in the core, each relaxed in both codes, our DFT code's and VASP's gradients at atoms other than the lanthanide and Pt differed by up to a quarter, and small ones and their asymmetries by more.", "The remaining notes are on the crystal's structure and ground state.", "A real form can lie above another if it is made at high pressure or temperature. DFT can also misrank two forms, as r²SCAN puts rutile above anatase, and hcp Co above bcc.", "Er is calculated as trivalent, with its 4f electrons held in the core, so their moment and levels are left out. Its PAW file is pslibrary's, regenerated with an added f projector that was set by agreement with VASP.", "The ground state's values with spin–orbit coupling are our DFT code's without it, plus the changes that VASP finds in r²SCAN, since our DFT code can't add it with our PAW files that hold 4f electrons in the core."], "caution": "Some of these results are doubtful; see the notes after them.", "values": {"sites": {"Er": {"Vzz_1e21_V_per_m2": null}, "Ag": {"Vzz_1e21_V_per_m2": -0.84, "asymmetry": 0.03, "Vzz_axis": "at right angles to c"}, "Pb1": {"Vzz_1e21_V_per_m2": 7.2, "asymmetry": 0.0}, "Pb2": {"Vzz_1e21_V_per_m2": -20.7, "asymmetry": 0.0}}}, "structure": {"cell": {"a": 7.456, "c": 4.486}, "sites": [["Er", "3f", 0.4267, 0, 0], ["Ag", "3g", 0.7527, 0, 0.5], ["Pb", "1a", 0, 0, 0], ["Pb", "2d", "1/3", "2/3", 0.5]], "relaxed_in": "r²SCAN", "starting_structure": "a calculated one from the Materials Project"}, "ground_state": {"method": "r²SCAN", "program": "our DFT code", "energy_above_hull_meV_per_atom": 23, "magnetic_order_without_4f_moments": "none"}, "notes_on_the_results": {"notes": ["In 10²¹ V/m², Vzz comes out as +7.07 (asymmetry 0.88) at Er. That isn't given as a value, since the 4f electrons are frozen as a round shell, which leaves out their own gradient.", "Among the atoms of Ag, Vzz lies along 3 different directions.", "By Löwdin's projections, Ag's d orbitals hold 9.80 electrons, and dxy + dx²−y² − (dxz + dyz)/2 − dz² is −0.01, with z along the axis of Vzz. These counts move charge from anions to cations, so they compare only between sites with like neighbours, and to about 0.03 electron. A positive imbalance makes Vzz more positive, but uneven p orbitals, which aren't counted, often outweigh it.", "At Pb1 and Pb2, a coarser mesh of k-points may change the gradient by up to a quarter, or by 0.04 × 10²¹ V/m² where it is small.", "Where the asymmetry is near 1, Vzz's sign and axis say little.", "The remaining notes are on the crystal's structure and ground state.", "The crystal lies 23 meV per atom above another structure of this formula, one built by analogy with a form of HoAgPb, in space group P6_3mc."]}, "run_times": {"this_property": ["Our DFT code, r²SCAN single point with electric field gradients (9 atoms, 2,178 k-points): 18 s on 16 vCPUs (AMD EPYC).", "Our DFT code, r²SCAN single point with electric field gradients (9 atoms, 1,134 k-points): 44 s on 4 vCPUs (AMD EPYC).", "Our DFT code, r²SCAN single point (9 atoms, 539 k-points): 39 s on 4 vCPUs (AMD EPYC).", "Together these used 10 vCPU-minutes."]}}